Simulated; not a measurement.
{"formula": "SrTiSi2O7", "space_group": "Cmcm", "property": "surface energy and band edges", "of": {"face": "(0 1 0)", "termination": "Sr, with 4 O at 0.65 Å beneath it as cut"}, "method": {"name": "r²SCAN on a slab, with HSE06 for the band edges that are marked so", "program": "dft", "known_error": "In our tests on ten faces, ionisation energies were on average 0.4 eV off in HSE06 and 0.8 in r²SCAN, and up to 1.1 and 1.7 too low (MgO), and seven faces' affinities 0.3 and 0.4 eV off on average, and up to 0.9 and 1.2; the surface energy is untested."}, "notes": ["The band edges are the crystal's own, and leave out the face's states in the gap.", "The cut breaks 21.1 Sr–O (2.84 Å) bonds per nm², for the two new faces together.", "The slab is bare and stoichiometric. A learned potential (PET-OMat) chose its cut and starting positions, from which r²SCAN relaxed it, with its middle held. A reconstruction may have been missed.", "The remaining notes are on the crystal's structure and ground state.", "In a wide-gap oxide of Ti, V, Nb, Ta, Mo or W, the gap in r²SCAN is typically 0 to 15% below the measured edge of absorption, by our tests."], "values": {"surface_energy_J_per_m2": 0.41, "ionisation_energy_eV": 6.04, "electron_affinity_eV": 1.79, "ionisation_energy_hse06_eV": 6.83, "electron_affinity_hse06_eV": 1.09, "gap_at_face_eV": 4.0, "filled_surface_states_above_valence_top_eV": 0.25, "tensile_surface_stress_averaged_over_directions_N_per_m": -0.9, "outer_atoms_move_out_from_slab_middle_A": {"Sr": -0.46}}, "structure": {"cell": {"a": 5.352, "b": 14.462, "c": 7.083}, "sites": [["Sr", "4c", 0, 0.3011, 0.25], ["Ti", "4c", 0, 0.6085, 0.25], ["Si", "8f", 0, 0.1092, 0.5251], ["O", "4a", 0, 0, 0], ["O", "4c", 0, 0.4934, 0.25], ["O", "4c", 0, 0.8606, 0.25], ["O", "16h", 0.25, 0.154, 0.0622]], "relaxed_in": "r²SCAN", "starting_structure": "a calculated one from the Materials Project", "slab": {"atoms": 66, "thickness_A": 21.7, "surface_cell": {"a": 5.35, "b": 7.08, "gamma": 90.0}}}, "ground_state": {"method": "r²SCAN", "program": "dft", "energy_above_hull_meV_per_atom": 13, "magnetic_order": "none"}, "run_times": {"this_property": ["The learned potential PET-OMat, first guess at the structure, which DFT may not use (22 atoms): 23 s on 4 vCPUs (Intel Xeon).", "The learned potential PET-OMat, screening and relaxations of candidate slabs, 3 runs: from 5.7 min (at most 128 atoms, 1 face) to 20 min (at most 128 atoms, 13 faces) on 16 vCPUs (AMD EPYC), summing to 36 min.", "r²SCAN relaxation in a fixed cell, 4 runs (cell with vacuum): from 16 s (44 atoms, 9 k-points, 4 steps) to 2.9 min (154 atoms, 6 k-points, 10 steps) on 16 vCPUs (AMD EPYC), summing to 5.3 min.", "r²SCAN single point, 4 runs: from 15 s (22 atoms, 48 k-points) to 48 s (44 atoms, 12 k-points, cell with vacuum) on 4 vCPUs (AMD EPYC), summing to 1.9 min.", "r²SCAN single point, 3 runs (cell with vacuum): from 20 s (66 atoms, 12 k-points) to 1.7 min (154 atoms, 6 k-points) on 16 vCPUs (AMD EPYC), summing to 3.1 min.", "r²SCAN single point with band energies, 2 runs (cell with vacuum): 61 s (66 atoms, 12 k-points, bands at 22 k-points) and 2.6 min (154 atoms, 6 k-points, bands at 14 k-points) on 16 vCPUs (AMD EPYC).", "r²SCAN single point with band energies (22 atoms, 36 k-points, bands at 1 k-point): 15 s on 4 vCPUs (AMD EPYC).", "HSE06 single point with band energies (22 atoms, 36 k-points, bands at 2 k-points): 28 s on 16 vCPUs (AMD EPYC).", "HSE06 single point (44 atoms, 6 k-points, cell with vacuum): 3.4 min on 16 vCPUs (AMD EPYC).", "Together these used 14 vCPU-hours.", "These runs were for 2 cuts of its faces together."]}}